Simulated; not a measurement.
{"formula": "Nb2NiRuSn2", "space_group": "I-42d", "property": "point defect", "of": {"defect": "Ru vacancy"}, "method": {"name": "DD-RSH-CAM supercell at one k-point, with the atoms held where r²SCAN left them after a search in PBEsol, and corrected for its size", "program": "VASP 6.6.1, with our DFT code for the band gap and the permittivities, and pydefect 0.10.1 for the correction"}, "notes": ["Charges from +2 to −2 were calculated, in a supercell of 60 atoms whose images lie 11.4 Å apart. There, at one mean-value k-point, away from Γ, VASP relaxed eight defect structures with PBEsol, and then, with r²SCAN, the best at each charge that the defect held. A relaxation stops, often at its first step in the second functional, once it is predicted to gain under 4 meV more in the first or 8 meV in the second, and that gain is counted. One that runs out of steps may have up to 50 meV left. The size correction (after Kumagai and Oba) uses a static permittivity of 35 to 36 by axis.", "The remaining notes are on the crystal's structure and ground state.", "In an intermetallic compound, boride, carbide or silicide of a transition metal, the gap in r²SCAN can be too wide as well as too narrow."], "caution": "Some of these results are doubtful; see the notes after them.", "values": {"stable_charges": null, "transition_levels": null}, "structure": {"cell": {"a": 6.085, "c": 12.134}, "sites": [["Nb", "8d", 0.2532, 0.25, 0.125], ["Ni", "4a", 0, 0, 0], ["Ru", "4b", 0, 0, 0.5], ["Sn", "8d", 0.7626, 0.25, 0.125]], "relaxed_in": "r²SCAN", "starting_structure": "a calculated one from the Open Quantum Materials Database"}, "ground_state": {"method": "r²SCAN", "program": "our DFT code", "energy_above_hull_meV_per_atom": 0, "magnetic_order": "none"}, "notes_on_the_results": {"notes": ["VASP then ran DD-RSH-CAM on two of the defect's structures and on the perfect cell, with the atoms held. Those are the states that were stable in r²SCAN or might become so, and the hybrid hasn't tested any other charge. The valence-band top is the perfect cell's highest level, moved by r²SCAN's step from its k-point to the true top, and the gap of 0.3 eV is DD-RSH-CAM's by our DFT code. These values leave out spin–orbit coupling, which hardly changes the ground state's gap. DD-RSH-CAM's share of exact exchange falls from 100% at short range to 4% at long range, which is the inverse of the crystal's electronic permittivity, and is half way between at 0.3 Å. Where a band edge is made of d levels whose shell isn't full, DD-RSH-CAM's gap can be far too wide: by 1 to 3 eV in the monoxides from MnO to NiO (Liu et al., 2020, J. Phys.: Condens. Matter 32, 015502). In our tests it is 0.7 eV too wide in TiO₂, whose shell is empty, and in LiCoO₂, whose cobalt has no moment, it is 6.5 eV where HSE06 gives 4.2.", "Its levels in DD-RSH-CAM aren't settled, since not every run finished soundly.", "Counting from the valence-band top, the study from r²SCAN's energies, in HSE06's gap of 0.6 eV, has (+2/+1) shallow, about 0.032 eV from the conduction-band bottom by a hydrogen-like model; (+1/0) shallow, under 0.01 eV from the conduction-band bottom by a hydrogen-like model.", "These further numbers aren't settled. DD-RSH-CAM has only a state at a charge of +2, and so no level."], "on_the_method": {"known_error": "This sort of defect wasn't checked systematically, but donors' levels deeper than 0.1 eV were 0.4 eV from measured ones on average, and anion vacancies' 0.2 eV."}}, "run_times": {"this_property": ["Our DFT code, r²SCAN DFPT permittivity and Born charges with their ground state (12 atoms, 200 k-points, further k-points of its own for the field's response): 36 s on 16 vCPUs (AMD EPYC).", "Our DFT code, RPA@r²SCAN dielectric matrix at one q-point with its ground state (12 atoms, 4 k-points, 937 empty bands, 150 eV screening cutoff): 28 s on 16 vCPUs (Intel Xeon).", "Our DFT code, DD-RSH-CAM single point (12 atoms, 75 k-points): 63 s on 16 vCPUs (AMD EPYC).", "Our DFT code, DD-RSH-CAM's screened stand-in single point with band energies (12 atoms, 75 k-points, bands at 5 k-points): 2.9 min on 16 vCPUs (Intel Xeon).", "Our DFT code, r²SCAN single point (12 atoms, 75 k-points): 10 s on 4 vCPUs (AMD EPYC).", "Our DFT code, HSE06 single point with band energies (12 atoms, 75 k-points, bands at 5 k-points): 2.4 min on 16 vCPUs (AMD EPYC).", "Our DFT code, r²SCAN single point with band energies (12 atoms, 75 k-points, bands at 4 k-points): 8 s on 4 vCPUs (AMD EPYC).", "Our DFT code, r²SCAN DFPT Γ-point phonons, permittivity and Born charges with their ground state (12 atoms, 200 k-points, further k-points of its own for the field's response): 2.6 min on 16 vCPUs (AMD EPYC).", "pydefect, finite-size charge corrections, 8 runs: 2 s each on 4 vCPUs (AMD EPYC), summing to 16 s.", "Its runs, timed or not, include those on the perfect crystal, and the semilocal search for the defect's structures."]}}